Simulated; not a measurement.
{"formula": "TiMo5", "space_group": "C2/m", "property": "optical response and colour of a metal", "method": {"name": "r²SCAN", "program": "dft", "known_error": "In our tests on 21 metals, its reflectance near 633 nm missed the measured one by 4 percentage points in the median, but by 19 to 28 in copper, TiN and AuAl₂, and in an earlier test by 38 in VN."}, "notes": ["The spectrum is that of independent particles, without local fields or spin–orbit coupling. The free electrons' damping isn't calculated, but taken as 0.1 eV. The transitions between bands are smeared by 0.1 eV, and their lifetimes, which would smooth peaks and dips, are left out.", "A reflectance is a flat surface's at normal incidence, and the colour is that of its mirror reflection in daylight. They and ε are means over polarisations. The film is free-standing and has that mean ε, and the sunlight is AM1.5G. The sphere is far smaller than the wavelength, and a value for a range is a mean over photon energy.", "The lowest plasmon is taken as the first energy at which ε₁ rises through zero with an ε₂ under 2, or under 5 if that zero is sharp. The strongest peak of energy loss can lie far higher. Over 8 eV ε₁ often grazes zero, so the plasmon can be many eV wide, and another zero could have counted. Its energy hasn't been tested against measurement."], "structure": {"cell": {"a": 9.446, "b": 4.453, "c": 5.432, "beta": 125.01}, "sites": [["Ti", "2a", 0, 0, 0], ["Mo", "2c", 0, 0, 0.5], ["Mo", "4i", 0.3295, 0, 0.6612], ["Mo", "4i", 0.3367, 0, 0.1649]], "relaxed_in": "r²SCAN", "starting_structure": "a calculated one from the Open Quantum Materials Database"}, "values": {"unscreened_plasma_energy_of_free_electrons_eV": 6.22, "least_unscreened_plasma_energy_over_polarisations_eV": 6.06, "polarisation_of_plasmon_and_onset": "none, as they are those of the mean ε", "lowest_plasmon_eV": 11.13, "interband_onset_eV": null, "reflectance_percent": {"450 nm": 60, "550 nm": 59, "633 nm": 60, "650 nm": 60}, "permittivity_at_633_nm": {"ε1": -1.1, "ε2": 28}, "interband_ε2": {"0.5 eV": 93, "0.75 eV": 64, "1 eV": 52, "1.25 eV": 43, "1.5 eV": 35, "2 eV": 27, "3 eV": 21, "5 eV": 18}, "plasmonic_quality_−ε1/ε2_at_633_nm": 0.04, "colour_CIELAB": {"L*": 81, "a*": 0, "b*": -1, "C*": 1}, "sunlight_absorbed_by_an_opaque_piece_percent": 33, "daylight_through_a_10_nm_film_percent": 14, "width_of_hyperbolic_range_eV": 0.0, "absorption_of_a_small_sphere_in_water_um2_per_um3": {"400 to 700 nm": 9.8, "700 to 1350 nm": 3.5}, "mean_interband_ε2_from_800_to_2500_nm": 54}, "ground_state": {"method": "r²SCAN", "program": "dft", "energy_above_hull_meV_per_atom": 2, "magnetic_order": "none"}, "notes_on_the_results": {"notes": ["The free electrons' plasma energy is 6.22 eV (6.4 at 53° from c, 6.2 along b and 6.1 at 18° from a). The mean ε₁ first rises through zero at 2.03 eV, but with an ε₂ of 28 that is too damped to count as a plasmon. The lowest zero that is sharp, or has little loss, is the plasmon at 11.13 eV.", "The mean ε₂ of the transitions between bands is already over 1 at 0.3 eV, the lowest energy that is looked at, so no onset is given. A clear window, in which it stays under 1 just above the plasmon, is looked for only where the plasmon lies under 5 eV.", "The absorption of a small sphere of it in water has no strong, clear peak between 0.5 and 5 eV, but rises to 23 μm² per μm³ by 5 eV. The sphere's plasmon needs ε₁ near −3.5 and a small ε₂.", "From 2.33 eV to 2.52 eV, ε₁ is negative for one polarisation and positive for another, and that is the widest of several such stretches. But to count as hyperbolic it has to be larger in size than ε₂ in both, and no such range is 0.05 eV wide. Within that stretch it comes nearest at 2.45 eV, where ε is −0.92 + 30i at 54° from a and 0.96 + 30i at 19° from c."]}, "run_times": {"this_property": ["r²SCAN single point with independent-particle optics (6 atoms, 600 k-points, 102 bands, k·p interpolation between the k-points): 2.4 min on 4 vCPUs (AMD EPYC)."]}}